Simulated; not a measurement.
{"formula": "La3AgZn3", "space_group": "Imm2", "property": "electric field gradients and quadrupole couplings", "method": {"name": "r²SCAN", "program": "dft", "known_error": "In our tests on 74 crystals, 83 quadrupole couplings of various elements lay typically 10% from the measured ones, and within 25% four times in five, though small ones can be far off."}, "notes": ["The gradients are for atoms at rest. Vzz is the tensor's principal value of largest size. A coupling is the size of eQVzz/h, for the isotope's tabulated quadrupole moment Q (Stone, IAEA, INDC(NDS)-0833, 2021). A site's number counts its element's sites in the structure's order."], "caution": "Some of these results are doubtful; see the notes after them.", "structure": {"cell": {"a": 3.767, "b": 4.611, "c": 20.488}, "sites": [["La", "2a", 0, 0, 0], ["La", "2a", 0, 0, 0.3828], ["La", "2b", 0, 0.5, 0.1891], ["Ag", "2b", 0, 0.5, 0.7554], ["Zn", "2a", 0, 0, 0.556], ["Zn", "2a", 0, 0, 0.8285], ["Zn", "2b", 0, 0.5, 0.6233]], "relaxed_in": "r²SCAN", "starting_structure": "a calculated one from the Alexandria database"}, "values": {"sites": {"La1": {"Vzz_1e21_V_per_m2": 7.79, "asymmetry": 0.03, "Vzz_axis": "along a", "isotope": "139La", "quadrupole_coupling_size_MHz": 38.8, "highest_NQR_line_MHz": 8.31}, "La2": {"Vzz_1e21_V_per_m2": 7.8, "asymmetry": 0.02, "Vzz_axis": "along a", "isotope": "139La", "quadrupole_coupling_size_MHz": 38.8, "highest_NQR_line_MHz": 8.32}, "La3": {"Vzz_1e21_V_per_m2": 7.73, "asymmetry": 0.11, "Vzz_axis": "along a", "isotope": "139La", "quadrupole_coupling_size_MHz": 38.5, "highest_NQR_line_MHz": 8.24}, "Ag": {"Vzz_1e21_V_per_m2": 15.5, "asymmetry": 0.3}, "Zn1": {"Vzz_1e21_V_per_m2": 6.24, "asymmetry": 0.1, "isotope": "67Zn", "quadrupole_coupling_size_MHz": 18.4, "highest_NQR_line_MHz": 5.51}, "Zn2": {"Vzz_1e21_V_per_m2": 6.12, "asymmetry": 0.05, "isotope": "67Zn", "quadrupole_coupling_size_MHz": 18.0, "highest_NQR_line_MHz": 5.41}, "Zn3": {"Vzz_1e21_V_per_m2": 6.63, "asymmetry": 0.12, "isotope": "67Zn", "quadrupole_coupling_size_MHz": 19.6, "highest_NQR_line_MHz": 5.85}}}, "ground_state": {"method": "r²SCAN", "program": "dft", "energy_above_hull_meV_per_atom": 34, "magnetic_order": "none"}, "notes_on_the_results": {"notes": ["At Ag, Zn1, Zn2 and Zn3, a coarser mesh of k-points may change the gradient by up to a quarter, or by 0.04 × 10²¹ V/m² where it is small."]}, "run_times": {"this_property": ["r²SCAN single point with electric field gradients, 2 runs (7 atoms): 20 s (1,296 k-points) and 22 s (2,352 k-points) on 16 vCPUs (AMD EPYC)."]}}